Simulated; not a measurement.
{"formula": "KCuCl3", "space_group": "P2_1/c", "property": "magnetic ordering temperature, exchange couplings and magnons", "method": {"name": "r²SCAN+U (U = 3 eV on Cu) fit to collinear orders' energies, with a classical Monte Carlo", "program": "The DFT code and UppASD 6.0.2", "known_error": "Our tests had too few crystals with such spins to give its error."}, "notes": ["The couplings are from the energies of collinear orders, with the relaxed crystal held. 18 runs were made, in cells of up to 40 atoms. The k-meshes have 10 to 20 points.", "The Curie–Weiss temperature is much rougher than an ordering temperature, and can have the wrong sign where couplings compete.", "With the same couplings, quantum spins S would have mean-field and Curie–Weiss temperatures (S + 1)/S times as large as these classical ones.", "With a U the couplings and magnons may still be too strong. Classical spins order too low, which can hide that in the temperature.", "The remaining notes are on the crystal's structure and ground state.", "In our tests on five chlorides and bromides, the gap in r²SCAN with a U was up to 1.5 eV too narrow.", "r²SCAN+U can choose the wrong magnetic order, or give one to a crystal that really has none."], "caution": "Some of these results are doubtful; see the notes after them.", "structure": {"cell": {"a": 4.026, "b": 13.818, "c": 8.743, "beta": 96.81}, "sites": [["K", "4e", 0.219, 0.1697, 0.4434], ["Cu", "4e", 0.2367, 0.5492, 0.6572], ["Cl", "4e", 0.181, 0.0988, 0.0337], ["Cl", "4e", 0.2712, 0.6988, 0.7634], ["Cl", "4e", 0.3209, 0.5079, 0.1792]], "relaxed_in": "r²SCAN+U (U = 3 eV on Cu)", "starting_structure": "a measured one from the Crystallography Open Database"}, "values": {"neel_temperature_K": null}, "measured": ["Measurements find no magnetic order, by inelastic neutron scattering (with its spins paired in weakly coupled dimers; Cavadini et al., European Physical Journal B, 1999)."], "ground_state": {"method": "r²SCAN+U", "program": "dft", "energy_above_hull_meV_per_atom": 0, "magnetic_order": "antiferromagnetic"}, "notes_on_the_results": {"notes": ["The fit is too poor for any of the figures below to be given as a value. Such a misfit comes from couplings of more than two spins, from orbitals that are filled differently in different orders, or from longer couplings than could be fitted.", "They are fitted to E = −Σ J e·e over pairs of unit vectors, so a positive J favours parallel spins. There are 7 couplings, out to 7.4 Å, which take in those of longer bonds. Of the couplings, 6 are too small to tell from none, and taken as none. The fit has no separate term for 2 bonds within that reach. The fit misses the energies by 0.38 meV per spin, where those energies span 1.1 meV per spin. The spins are Cu 1.0 μB, by the orders' net moments.", "The chief couplings in meV, each with the first atom's number of such neighbours and how their spins lie: Cu–Cu −0.48 (1 at 6.64 Å, opposed).", "All of one atom's couplings add up to: Cu +0.48 meV. In such a sum each counts as positive where it favours this order. In the model, parallel spins lie 0.48 meV per spin above this order, with the structure held.", "In the model this order is stable against every small turn, so no spiral, canting or other order lies lower.", "In a classical Monte Carlo (UppASD) it is disordered even at a twenty-fifth of the 1.8 K of mean field, so no ordering temperature or magnons are given. Its couplings of over a twentieth of the strongest join the spins only into small groups. The Curie–Weiss temperature is −1.8 K.", "The remaining notes are on the crystal's structure and ground state.", "Learned potentials relaxed some other structures of this formula and put them higher, and DFT didn't calculate them, so one may still be lower."]}, "run_times": {"this_property": ["r²SCAN+U single point, 3 runs (20 atoms, 20 k-points, spin-polarised): 35 to 54 s each on 4 vCPUs (AMD EPYC), summing to 2.3 min.", "r²SCAN+U single point, 15 runs (spin-polarised): from 14 s (20 atoms, 20 k-points) to 28 s (40 atoms, 10 k-points) on 16 vCPUs (AMD EPYC), summing to 5.2 min.", "UppASD, classical Heisenberg Monte Carlo temperature scan with the model's ground state and spin waves (4 spins and 2 couplings per cell, supercells of some thousands of spins): 5 s on 16 vCPUs (Intel Xeon).", "Together these used 94 vCPU-minutes."]}}